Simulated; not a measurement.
{"formula": "BaMn2P2", "space_group": "I4/mmm", "property": "sound speeds, the Debye temperature, and rough estimates of the thermal conductivity", "method": {"name": "Christoffel's equation for sound, starting from the crystal as relaxed in optB86b-vdW", "program": "VASP 6.6.1", "run_in": "optB86b-vdW", "by_quantity": ["Debye temperature, longitudinal speed of sound, transverse speed of sound: optB86b-vdW, from the elastic constants"], "in_general": "The elastic constants, from strained cells in the ground state's own method, give the speeds and the Debye temperature. Cahill's model gives the conductivity of a glass, and Slack's formula a rough one for the crystal, with no scattering calculated and the anharmonicity guessed from Poisson's ratio. In our test on 51 measured crystals, with r²SCAN's elastic constants, Slack's was typically off by a factor of 2.6, either way. The ground state's own program gives the stresses. Our own scripts fit the elastic constants to them, and apply the published formulas."}, "structure": {"cell": {"a": 3.772, "c": 12.738}, "sites": [["Ba", "2a", 0, 0, 0], ["Mn", "4d", 0, 0.5, 0.25], ["P", "4e", 0, 0, 0.349]], "relaxed_in": "optB86b-vdW", "starting_structure": "a measured one from the Crystallography Open Database"}, "values": {"longitudinal_sound_speed_of_a_polycrystal_in_km/s": 5.32, "shear_sound_speed_of_a_polycrystal_in_km/s": 2.99, "Debye_mean_of_the_sound_speeds_in_km/s": 3.29, "highest_sound_speed_in_any_direction_in_km/s": 5.89, "lowest_sound_speed_in_any_direction_in_km/s": 2.48, "acoustic_impedance_of_a_polycrystal_in_MRayl": 30.1, "Debye_temperature_from_the_elastic_constants_in_K": 373, "least_lattice_thermal_conductivity_at_300_K_by_Cahill's_model_in_W/(m_K)": 0.82, "lattice_thermal_conductivity_at_300_K_by_Slack's_formula_in_W/(m_K)": null}, "notes_on_the_results": {"notes": ["Sound, from the elastic constants by VASP's optB86b-vdW: in a polycrystal 5.32 km/s lengthwise and 2.99 in shear, from a bulk modulus of 92.7 GPa, a shear modulus of 50.5 GPa and a density of 5.66 g/cm³. Its acoustic impedance is 30.1 MRayl.", "The three waves' speeds in km/s are 5.16, 3.84 and 3.12 along a; 4.66, 3.12 and 3.12 along c. Over all directions they range from 2.48 to 5.89.", "Debye temperature: 373 K, from a mean speed of 3.29 km/s, which is over the single crystal's directions and weights the slowest waves most.", "Cahill's model gives 0.82 W/(m K) at 300 K for the conductivity that its lattice would have as a glass, which is roughly the least that it could have.", "In optB86b-vdW it is a metal, whose electrons carry and scatter heat, so Slack's estimate is left out."]}, "run_times": {"this_calculation": ["The learned potential PET-OMat, finite-difference Hessian to precondition DFT's relaxation, 5 runs (5 atoms): 13 to 14 s each on 4 vCPUs (AMD EPYC), summing to 68 s.", "VASP, optB86b-vdW relaxation in a fixed cell for the elastic constants, 5 runs (5 atoms, 18×18×18 k-mesh, spin-polarised): from 16 min (3 steps) to 2.1 h (4 steps) on 16 vCPUs, summing to 6.0 h.", "Together these used 96 vCPU-hours."]}}